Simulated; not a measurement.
{"formula": "C18H16N2S3", "space_group": "C2/c", "property": "electric field gradients and quadrupole couplings", "method": {"name": "r²SCAN+rVV10", "program": "dft", "known_error": "In our tests on 74 crystals, 83 quadrupole couplings of various elements lay typically 10% from the measured ones, and within 25% four times in five, though small ones can be far off."}, "notes": ["The gradients are for atoms at rest. Vzz is the tensor's principal value of largest size. A coupling is the size of eQVzz/h, for the isotope's tabulated quadrupole moment Q (Stone, IAEA, INDC(NDS)-0833, 2021). A site's number counts its element's sites in the structure's order.", "Our tests had no ²H, and no ¹⁴N in a molecule. Where water or a CH₃, NH₃ or NH₄ group turns, a measured coupling is an average, and can be far smaller.", "The remaining notes are on the crystal's structure and ground state.", "In a crystal of molecules, the gap in r²SCAN+rVV10 was typically 35 to 45% narrower than by G₀W₀ in our tests."], "structure": {"cell": {"a": 30.809, "b": 4.893, "c": 11.081, "beta": 110.59}, "sites": [["C", "8f", 0.0475, 0.015, 0.319], ["C", "8f", 0.0472, 0.1132, 0.9436], ["C", "8f", 0.0861, 0.3097, 0.9993], ["C", "8f", 0.1398, 0.3533, 0.6356], ["C", "8f", 0.1464, 0.4265, 0.5199], ["C", "8f", 0.1672, 0.1573, 0.7188], ["C", "8f", 0.1811, 0.298, 0.4871], ["C", "8f", 0.2012, 0.0301, 0.6835], ["C", "8f", 0.208, 0.099, 0.5686], ["H", "8f", 0.0147, 0.2229, 0.928], ["H", "8f", 0.0465, 0.1421, 0.7481], ["H", "8f", 0.0492, 0.0468, 0.5144], ["H", "8f", 0.0791, 0.1325, 0.3362], ["H", "8f", 0.1615, 0.1053, 0.807], ["H", "8f", 0.1859, 0.3527, 0.3977], ["H", "8f", 0.223, 0.1253, 0.2455], ["H", "8f", 0.2345, -0.0063, 0.543], ["N", "8f", 0.1157, 0.3808, 0.946], ["S", "4e", 0, 0.252, 0.25], ["S", "8f", 0.0933, 0.4654, 0.1477]], "relaxed_in": "r²SCAN+rVV10", "starting_structure": "a measured one from the Crystallography Open Database"}, "values": {"sites": {"C1": {"Vzz_1e21_V_per_m2": 2.34, "asymmetry": 0.47}, "C2": {"Vzz_1e21_V_per_m2": 0.99, "asymmetry": 0.47}, "C3": {"Vzz_1e21_V_per_m2": -2.68, "asymmetry": 0.47}, "C4": {"Vzz_1e21_V_per_m2": -2.48, "asymmetry": 0.04}, "C5": {"Vzz_1e21_V_per_m2": -2.18, "asymmetry": 0.53}, "C6": {"Vzz_1e21_V_per_m2": 2.67, "asymmetry": 0.31}, "C7": {"Vzz_1e21_V_per_m2": 2.55, "asymmetry": 0.26}, "C8": {"Vzz_1e21_V_per_m2": 2.76, "asymmetry": 0.02}, "C9": {"Vzz_1e21_V_per_m2": 2.71, "asymmetry": 0.11}, "H1": {"Vzz_1e21_V_per_m2": 2.68, "asymmetry": 0.05, "isotope": "2H", "quadrupole_coupling_size_MHz": 0.185, "highest_NQR_line_MHz": 0.141}, "H2": {"Vzz_1e21_V_per_m2": 2.74, "asymmetry": 0.03, "isotope": "2H", "quadrupole_coupling_size_MHz": 0.189, "highest_NQR_line_MHz": 0.143}, "H3": {"Vzz_1e21_V_per_m2": 2.7, "asymmetry": 0.04, "isotope": "2H", "quadrupole_coupling_size_MHz": 0.187, "highest_NQR_line_MHz": 0.142}, "H4": {"Vzz_1e21_V_per_m2": 2.74, "asymmetry": 0.03, "isotope": "2H", "quadrupole_coupling_size_MHz": 0.189, "highest_NQR_line_MHz": 0.143}, "H5": {"Vzz_1e21_V_per_m2": 2.82, "asymmetry": 0.06, "isotope": "2H", "quadrupole_coupling_size_MHz": 0.195, "highest_NQR_line_MHz": 0.149}, "H6": {"Vzz_1e21_V_per_m2": 2.88, "asymmetry": 0.06, "isotope": "2H", "quadrupole_coupling_size_MHz": 0.199, "highest_NQR_line_MHz": 0.152}, "H7": {"Vzz_1e21_V_per_m2": 2.86, "asymmetry": 0.07, "isotope": "2H", "quadrupole_coupling_size_MHz": 0.198, "highest_NQR_line_MHz": 0.152}, "H8": {"Vzz_1e21_V_per_m2": 2.89, "asymmetry": 0.06, "isotope": "2H", "quadrupole_coupling_size_MHz": 0.199, "highest_NQR_line_MHz": 0.153}, "N": {"Vzz_1e21_V_per_m2": -7.79, "asymmetry": 0.01, "Vzz_axis": "at 54° to its shortest bond (to C)", "isotope": "14N", "quadrupole_coupling_size_MHz": 3.85, "highest_NQR_line_MHz": 2.9}, "S1": {"Vzz_1e21_V_per_m2": -25.8, "asymmetry": 0.63, "isotope": "33S", "quadrupole_coupling_size_MHz": 43.3, "highest_NQR_line_MHz": 23.0}, "S2": {"Vzz_1e21_V_per_m2": 16.4, "asymmetry": 0.73, "isotope": "33S", "quadrupole_coupling_size_MHz": 27.5, "highest_NQR_line_MHz": 14.9}}}, "ground_state": {"method": "r²SCAN+rVV10", "program": "dft", "energy_above_hull_meV_per_atom": 165, "magnetic_order": "none"}, "notes_on_the_results": {"notes": ["Among the atoms of N, Vzz lies along 2 different directions.", "By Löwdin's projections, N's p orbital along the axis of Vzz holds 1.57 electrons, and the two across it 1.17 each on average. These counts move charge from anions to cations, so they compare only between sites with like neighbours, and to about 0.03 electron. In our tests such counts followed large changes of a gradient, but not always those of about 10%."]}, "run_times": {"this_property": ["r²SCAN+rVV10 single point with electric field gradients (78 atoms, 48 k-points): 48 s on 16 vCPUs (Intel Xeon).", "r²SCAN+rVV10 single point (78 atoms, 48 k-points): 24 s on 16 vCPUs (AMD EPYC).", "Together these used 19 vCPU-minutes."]}}